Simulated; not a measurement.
{"formula": "Mn5Rh6Zn", "space_group": "Immm", "property": "magnetic ground state among collinear orders", "method": {"name": "r²SCAN", "program": "dft", "known_error": "On metals of V to Ni other than oxides and halides in our tests, it told rightly whether a magnet has a net moment or is an antiferromagnet in 82 of 96, made strong magnets' net moments 14% too large on average, and gave moments to 13 of 22 that have no magnetic order. Its competing phases and elements may have used any of our builds. Put on one zero, their energies agreed within 0.13 meV per atom in nine of ten, but about one magnetic run in fifty ended in another state."}, "notes": ["The moments are spins alone, and a site's is that within a sphere whose radius is about 0.4 of its atom's shortest bond.", "A label such as Mn1 counts that element's sites, in the structure's order.", "Plain r²SCAN's moments in the antiferromagnetic metals that we tested were about right where the measured ones are large, but 1 to 2 μB too high where those are about 2 μB or less. Plain r²SCAN also gives moments, small or large, to many metals that have no magnetic order.", "r²SCAN's large moments on Mn made several metals' volumes over 5% too large in our tests."], "caution": "Some of these results are doubtful; see the notes after them.", "values": {"magnetic_order": "antiferromagnetic", "kind_of_order_is_decided_in_this_method": true, "net_moment_μB_per_formula_unit": 0.0, "site_moments_μB": {"Mn1": [3.85, -3.85], "Mn2": [3.82, -3.82], "Mn3": [3.85, -3.85], "Rh1": [0.44, -0.44], "Rh2": [0.26, -0.26]}, "list_of_orders": [{"order": "spins opposed in half of the Mn1–Mn3 pairs at 3.02 Å, half of the Mn2–Mn3 pairs at 3.03 Å and 4/7 of the Mn3–Mn3 pairs at 4.27 Å", "energy_meV_per_magnetic_atom": -27}, {"order": "the ground state's order (spins opposed in none of the Mn1–Mn3 pairs at 3.02 Å, half of the Mn2–Mn3 pairs at 3.03 Å and 4/7 of the Mn3–Mn3 pairs at 4.27 Å)", "energy_meV_per_magnetic_atom": -25}, {"order": "spins opposed in none of the Mn1–Mn3 pairs at 3.02 Å, 3/4 of the Mn2–Mn3 pairs at 3.03 Å and 2/7 of the Mn3–Mn3 pairs at 4.27 Å", "energy_meV_per_magnetic_atom": -24}, {"order": "spins opposed in all of the Mn1–Mn3 pairs at 3.02 Å, 1/4 of the Mn2–Mn3 pairs at 3.03 Å and 2/7 of the Mn3–Mn3 pairs at 4.27 Å", "energy_meV_per_magnetic_atom": -22}, {"order": "parallel spins", "energy_meV_per_magnetic_atom": 0}]}, "structure": {"cell": {"a": 4.239, "b": 6.131, "c": 12.763}, "sites": [["Mn", "2a", 0, 0, 0], ["Mn", "4i", 0, 0, 0.334], ["Mn", "4j", 0.5, 0, 0.1655], ["Rh", "4h", 0, 0.2491, 0.5], ["Rh", "8l", 0, 0.2498, 0.168], ["Zn", "2d", 0.5, 0, 0.5]], "relaxed_in": "r²SCAN", "starting_structure": "a calculated one from the Alexandria database"}, "ground_state": {"method": "r²SCAN", "program": "dft", "energy_above_hull_meV_per_atom": 2}, "notes_on_the_results": {"notes": ["By their coarse meshes of k-points, the list's energies can be several meV off.", "Spins are parallel out to 2.99 Å, and opposed in all of the Mn2–Mn3 pairs at 3.02 Å and in none at 3.07 Å. The spins form (001) layers 2.2 Å apart, three up and three down.", "This is the lowest state found from 27 collinear starts. The list's distances and energies, per Mn, are from rougher runs with fewer k-points, on the structure relaxed from parallel spins. With the two compared states relaxed and with the full k-points, this state lies 40 meV per Mn below parallel spins. The order that is lowest in the list ends 1.2 meV per Mn above this one. The list leaves out further states, from −18.8 up."]}}